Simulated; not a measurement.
{"material": "amorphous Zr₇₄La₂₆ oxide", "family": "optical oxide films and glasses", "design": {"base": "Zr", "second": "La", "second_percent": 26, "third": null, "third_percent": 0, "fourth": null, "fourth_percent": 0}, "nominal_atomic_percent": {"La": 9.06, "O": 65.16, "Zr": 25.78}, "method": "One cell of this glass, which learned potentials quenched from the melt and DFT then relaxed. One cell's values scatter about the glass's. Springs kept the hot anions from pairing. So fast a quench leaves more disorder than a real glass has, and the composition may really crystallise or unmix. VASP then calculated the cells in r²SCAN+rVV10 at one k-point, without spin. A cell counts as relaxed if no force is over 0.15 eV/Å. A learned potential proposes how the ions follow a strain or a field, and directions in which it slides are pinned. That can leave one cell's modulus a fifth too high. The moduli are Voigt's averages, an upper bound. Neighbours are counted within 1.32 times the cation's usual distance to its three nearest anions, and their means are over the cations. The mean bond length averages each kind of bond's median. The formation energy is from the elements' crystals and molecules, whose runs had their own cutoff and k-meshes, with no correction. The electrons' responses are plain r²SCAN's. The spectrum is of independent electrons on a finer mesh, with the empty bands raised by HSE06's shift. Tauc's line is fitted where α is 30,000 to 200,000 per cm, and no gap is given where it ends well below the cells' lowest transitions. The index is at 633 nm, from ε∞ in a finite field, with that spectrum's dispersion.", "check_against_measurements": {"summary": "Against measurements on dense films and bulk glasses of oxides and oxynitrides, this method's mean error, and its root-mean-square error in a change, were: density 1% low and 5% (45 cases); Young's modulus 18% low and 21% (29 cases); index 1% high and 3% (34 cases); dielectric constant κ 3% low and 37% (76 cases); Tauc gap 13% low and 23% (31 cases, and 1 with no value). Over amorphous materials of all sorts, they were 1% high and 2% for 50 bond lengths, and 1% high and 13% for 53 coordination numbers. No formation energy or thermal conductivity was compared.", "properties": {"density": {"bar": "met", "least_change_taken_as_resolved": "12%"}, "Young's modulus": {"bar": "missed, with an error in a change of 21% (23% among films), against a bar of 11% and 64% for predicting no change", "least_change_taken_as_resolved": "26%"}, "refractive index": {"bar": "missed, with an error in a change of 4.1% among films, against a bar of 3.5% and 19% for predicting no change", "least_change_taken_as_resolved": "7%"}, "dielectric constant κ": {"bar": "missed, with an error in a change of 37% (45% among films), against a bar of 15% and 90% for predicting no change", "least_change_taken_as_resolved": "57%"}, "Tauc gap": {"bar": "missed, with an error in a change of 23%, against a bar of 9% and 39% for predicting no change", "least_change_taken_as_resolved": "26%"}, "mean bond length": {"bar": "missed, with an error in a change of 2.7% among films, against a bar of 2% and 22% for predicting no change", "least_change_taken_as_resolved": "4%"}, "mean coordination number": {"bar": "missed, with an error in a change of 13% (15% among films), against a bar of 10% and 69% for predicting no change", "least_change_taken_as_resolved": "17%"}}}, "known_limit": "In the comparison with measurements, five of nine films with much La or Zr had a calculated κ of 1.6 to 1.8 times the measured one, though two of LaLuO₃ had a third too little. So a rise in κ that comes from adding either may not be real.", "atoms_in_the_cell": {"La": 8, "O": 64, "Zr": 26}, "density_g_per_cm3": 5.677, "youngs_modulus_gpa": 126.804, "mean_coordination": 6.559, "mean_bond_length_angstrom": 2.214, "formation_energy_ev_per_atom": -3.701, "bulk_modulus_gpa": 112.61, "shear_modulus_gpa": 48.313, "failures": [], "structure_from_the_learned_potential": {"cubic_cell_side_angstrom": 10.972, "positions_angstrom": {"La": [[9.034, 3.484, 6.175], [0.86, 9.049, 8.606], [4.215, 3.402, 7.277], [4.26, 10.326, 7.821], [7.874, 7.853, 6.402], [10.123, 2.937, 9.976], [3.98, 6.905, 6.831], [1.363, 1.718, 7.148]], "O": [[6.649, 6.414, 2.313], [3.395, 4.763, 3.065], [2.401, 3.566, 9.324], [5.835, 10.897, 9.688], [10.04, 7.172, 7.809], [7.551, 9.827, 0.428], [4.012, 7.132, 2.28], [2.112, 10.292, 6.762], [10.664, 1.399, 1.065], [5.653, 7.217, 4.953], [1.586, 7.621, 6.845], [5.515, 1.28, 7.116], [10.44, 5.478, 5.661], [8.966, 4.991, 10.31], [10.55, 8.359, 10.55], [8.315, 9.417, 8.381], [2.917, 8.825, 9.491], [1.628, 9.564, 1.091], [0.667, 10.505, 3.626], [7.607, 6.783, 8.708], [7.621, 5.5, 5.965], [6.359, 4.963, 0.134], [3.744, 6.284, 10.751], [0.607, 3.981, 0.565], [7.502, 2.416, 4.824], [8.558, 3.203, 1.318], [3.154, 1.223, 8.71], [0.499, 7.642, 3.602], [7.954, 1.198, 7.219], [7.885, 7.379, 0.106], [3.773, 0.806, 0.776], [3.588, 3.863, 0.659], [3.029, 2.391, 5.506], [1.636, 6.846, 1.205], [2.974, 7.626, 4.645], [8.239, 10.443, 5.387], [2.513, 5.096, 6.886], [8.488, 7.576, 4.033], [10.539, 9.545, 6.044], [0.666, 5.985, 9.408], [5.41, 1.445, 3.751], [5.387, 9.92, 5.483], [6.731, 1.249, 1.176], [8.408, 0.722, 2.949], [2.267, 2.023, 2.786], [5.266, 8.656, 0.013], [5.66, 8.4, 7.99], [3.984, 9.647, 1.977], [6.33, 9.419, 2.727], [5.04, 4.254, 5.202], [5.223, 5.338, 8.025], [7.841, 3.456, 8.412], [5.439, 2.896, 9.469], [9.515, 9.541, 2.025], [3.044, 10.131, 4.172], [0.623, 4.92, 3.172], [10.936, 0.346, 8.535], [9.616, 6.644, 1.751], [10.311, 2.323, 3.805], [5.847, 3.968, 2.697], [10.873, 3.7, 7.743], [10.32, 1.272, 6.051], [8.397, 4.739, 3.421], [8.549, 1.183, 10.025]], "Zr": [[4.788, 5.388, 1.436], [6.842, 8.637, 9.638], [7.268, 2.478, 2.806], [5.577, 10.569, 0.935], [7.822, 8.256, 2.039], [2.412, 10.937, 2.43], [0.645, 5.7, 7.3], [4.01, 2.949, 3.895], [1.449, 9.132, 5.236], [2.045, 5.054, 10.613], [6.889, 1.534, 8.903], [9.923, 6.12, 3.843], [6.499, 5.447, 4.348], [6.788, 4.967, 9.141], [0.486, 2.927, 2.356], [0.084, 8.333, 1.542], [6.552, 0.664, 5.46], [8.112, 5.191, 1.251], [9.9, 0.329, 4.286], [3.309, 8.22, 0.415], [4.676, 8.825, 3.876], [9.41, 10.795, 7.316], [2.192, 6.351, 3.165], [3.73, 2.268, 10.358], [9.547, 6.826, 9.697], [8.8, 0.429, 0.973]]}}, "structure_relaxed_by_dft": {"cubic_cell_side_angstrom": 10.965, "positions_angstrom": {"La": [[9.038, 3.462, 6.154], [0.845, 9.043, 8.582], [4.203, 3.421, 7.267], [4.258, 10.337, 7.825], [7.812, 7.861, 6.398], [10.136, 2.942, 9.951], [3.972, 6.939, 6.871], [1.359, 1.717, 7.145]], "O": [[6.643, 6.412, 2.32], [3.404, 4.769, 3.065], [2.379, 3.557, 9.345], [5.852, 10.899, 9.678], [10.034, 7.161, 7.797], [7.551, 9.824, 0.436], [4.009, 7.15, 2.284], [2.122, 10.268, 6.756], [10.682, 1.365, 1.087], [5.64, 7.202, 4.964], [1.564, 7.605, 6.835], [5.518, 1.294, 7.112], [10.453, 5.444, 5.655], [8.951, 4.986, 10.295], [10.556, 8.343, 10.545], [8.352, 9.405, 8.408], [2.916, 8.769, 9.448], [1.633, 9.541, 1.084], [0.655, 10.485, 3.621], [7.6, 6.787, 8.718], [7.638, 5.502, 5.955], [6.357, 4.978, 0.132], [3.739, 6.275, 10.755], [0.587, 3.98, 0.582], [7.486, 2.411, 4.815], [8.585, 3.194, 1.309], [3.174, 1.247, 8.687], [0.498, 7.637, 3.613], [7.946, 1.184, 7.195], [7.884, 7.375, 0.125], [3.762, 0.804, 0.762], [3.587, 3.861, 0.673], [3.026, 2.383, 5.492], [1.629, 6.826, 1.209], [2.972, 7.617, 4.657], [8.229, 10.431, 5.382], [2.524, 5.106, 6.913], [8.476, 7.575, 4.035], [10.533, 9.536, 6.063], [0.648, 5.958, 9.412], [5.402, 1.428, 3.735], [5.372, 9.908, 5.484], [6.727, 1.265, 1.164], [8.387, 0.709, 2.932], [2.251, 2.033, 2.781], [5.256, 8.67, 0.001], [5.687, 8.412, 7.975], [3.977, 9.655, 1.967], [6.315, 9.41, 2.723], [5.05, 4.225, 5.187], [5.24, 5.357, 7.996], [7.852, 3.445, 8.393], [5.452, 2.922, 9.466], [9.514, 9.533, 2.033], [3.03, 10.117, 4.155], [0.621, 4.919, 3.182], [10.927, 0.373, 8.534], [9.608, 6.641, 1.767], [10.253, 2.322, 3.804], [5.851, 3.96, 2.676], [10.873, 3.678, 7.729], [10.321, 1.257, 6.034], [8.391, 4.733, 3.411], [8.554, 1.188, 10.009]], "Zr": [[4.792, 5.398, 1.443], [6.856, 8.64, 9.644], [7.277, 2.481, 2.793], [5.575, 10.575, 0.938], [7.817, 8.252, 2.054], [2.397, 10.939, 2.409], [0.64, 5.692, 7.3], [3.999, 2.93, 3.876], [1.442, 9.118, 5.216], [2.031, 5.055, 10.636], [6.891, 1.547, 8.883], [9.913, 6.115, 3.859], [6.489, 5.436, 4.359], [6.789, 4.954, 9.134], [0.457, 2.936, 2.367], [0.085, 8.321, 1.544], [6.53, 0.662, 5.447], [8.111, 5.19, 1.252], [9.876, 0.308, 4.27], [3.31, 8.226, 0.404], [4.661, 8.814, 3.866], [9.408, 10.79, 7.316], [2.193, 6.346, 3.176], [3.737, 2.282, 10.356], [9.535, 6.824, 9.683], [8.805, 0.434, 0.958]]}}, "run_times": ["melt and quench on the learned potential PET-MAD-S 1.6 (with VASP's single points, to correct its pressure), 6 runs (98 to 103 atoms): 4,553 to 8,052 s each on 4 vCPUs (AMD EPYC, Intel Xeon).", "r²SCAN+rVV10 relaxation in VASP, 6 runs (98 to 103 atoms): 388 to 1,255 s each on 16 vCPUs (AMD EPYC, Intel Xeon).", "r²SCAN response to a field in VASP, 4 runs (98 to 103 atoms): 1,866 to 3,425 s each on 16 vCPUs (AMD EPYC, Intel Xeon).", "r²SCAN+rVV10 force constants in VASP, 4 runs (98 to 103 atoms): 763 to 1,413 s each on 16 vCPUs (AMD EPYC, Intel Xeon).", "r²SCAN+rVV10 elastic constants in VASP, 6 runs (98 to 103 atoms): 898 to 2,430 s each on 16 vCPUs (AMD EPYC, Intel Xeon).", "HSE06 levels in VASP, 4 runs (98 to 103 atoms): 338 to 695 s each on 16 vCPUs (AMD EPYC).", "r²SCAN optical spectrum in VASP, 4 runs (98 to 103 atoms): 948 to 1,513 s each on 16 vCPUs (AMD EPYC, Intel Xeon)."]}